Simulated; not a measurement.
{"formula": "Na3Tl4AgCl8", "space_group": "R-3m", "property": "Bader charges", "method": {"name": "r²SCAN+rVV10, with Bader's analysis of the density", "program": "our DFT code", "known_error": "In our tests on over 100 crystals, our DFT code's and VASP's mean charges of an element differed by 0.01 e in the median, and by about 0.3 e at most, in perchlorates, where our DFT code's match a calculation with all the electrons."}, "notes": ["A Bader charge is not an oxidation state: in a salt it's usually smaller, and in an alloy it also counts how the atoms share the space.", "Our own script averages the atoms' charges, and gives any maximum of the density on a bond between two like atoms of a non-metal or metalloid to those atoms.", "The values leave out spin–orbit coupling.", "The remaining notes are on the crystal's structure and ground state.", "r²SCAN+rVV10 puts Cu's and Ag's filled d levels too high, so such a compound's gap is typically 1 to 2 eV too narrow, and can close.", "With spin–orbit coupling a gap in r²SCAN+rVV10 is usually too narrow, so it needn't be nearer the real one than the gap without."], "structure": {"cell": {"a": 8.169, "c": 21.685}, "sites": [["Na", "9d", 0.5, 0, 0.5], ["Tl", "3a", 0, 0, 0], ["Tl", "9e", 0.5, 0, 0], ["Ag", "3b", 0, 0, 0.5], ["Cl", "6c", 0, 0, 0.2366], ["Cl", "18h", 0.166, 0.834, 0.5696]], "relaxed_in": "r²SCAN+rVV10", "starting_structure": "a calculated one from the Alexandria database"}, "values": {"mean_charges_e": {"Na": 0.88, "Tl": 0.71, "Ag": 0.62, "Cl": -0.76}, "mean_basin_volumes_Å3": {"Na": 9.2, "Tl": 30.2, "Ag": 20.1, "Cl": 31.2}}, "ground_state": {"method": "r²SCAN+rVV10", "program": "our DFT code", "energy_above_hull_meV_per_atom": 38, "magnetic_order": "none"}, "run_times": {"this_property": ["Our DFT code, r²SCAN+rVV10 single point with Bader charges (16 atoms, 98 k-points): 47 s on 4 vCPUs (Intel Xeon)."]}}